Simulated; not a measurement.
{"formula": "Fr3MoF7", "space_group": "P4/mbm", "property": "magnetic ground state among collinear orders", "method": {"name": "r²SCAN+U (U = 2.7 eV on Mo)", "program": "dft", "known_error": "On oxides and halides with a U in our tests, it told rightly whether a magnet has a net moment or is an antiferromagnet in 158 of 184, missed measured ordered moments by 0.3 μB on average, and gave an order to 10 of 11 that really have none."}, "notes": ["The moments are spins alone, and a site's is that within a sphere whose radius is about 0.4 of its atom's shortest bond. That holds only a third to three quarters of a 4d or 5d ion's spin.", "A label such as F2 counts that element's sites, in the structure's order.", "The values with spin–orbit coupling rest on a further run, with no atom moved and the spins started along c. All the others leave it out.", "Nearly all the compounds of Fr from which the hull is built are copies of like elements' compounds, so a missing competing phase is likelier than usual.", "The gap in r²SCAN+U may be too narrow, but a U on Mo or W can also open a gap in a crystal that is really a metal."], "caution": "Some of these results are doubtful; see the notes after them.", "structure": {"cell": {"a": 8.694, "c": 6.462}, "sites": [["Fr", "2a", 0, 0, 0], ["Fr", "4h", 0.1929, 0.6929, 0.5], ["Mo", "2d", 0, 0.5, 0], ["F", "2b", 0, 0, 0.5], ["F", "4g", 0.1635, 0.6635, 0], ["F", "8k", 0.3899, 0.8899, 0.216]], "relaxed_in": "r²SCAN+U (U = 2.7 eV on Mo)", "starting_structure": "a guess, made by putting other elements into another crystal's structure, with its cell estimated from like compounds, by learned potentials and a fit to DFT's volumes"}, "values": {"magnetic_order": "ferromagnetic", "kind_of_order_is_decided_in_this_method": false, "net_moment_μB_per_formula_unit": 2.0, "magnetisation_T": 0.095, "site_moments_μB": {"Mo": 1.09, "F2": 0.05}, "with_spin_orbit": {"sizes_of_spin_moments_μB": {"Mo": 1.09}, "net_spin_moment_μB_per_formula_unit": 2.0}, "without_it_on_the_same_k_points": {"sizes_of_spin_moments_μB": {"Mo": 1.09}, "net_spin_moment_μB_per_formula_unit": 2.0}, "list_of_orders": [{"order": "spins opposed in half of the Mo–Mo pairs at 6.15 Å and none at 6.46 Å", "energy_meV_per_magnetic_atom": -0.1}, {"order": "spins opposed in all of the Mo–Mo pairs at 6.15 Å and none at 6.46 Å", "energy_meV_per_magnetic_atom": 0.0}, {"order": "spins opposed in none of the Mo–Mo pairs at 6.15 Å and all at 6.46 Å", "energy_meV_per_magnetic_atom": 0.0}, {"order": "spins opposed in all of the Mo–Mo pairs at 6.15 Å and all at 6.46 Å", "energy_meV_per_magnetic_atom": 0.0}, {"order": "parallel spins", "energy_meV_per_magnetic_atom": 0}]}, "ground_state": {"method": "r²SCAN+U", "program": "dft", "energy_above_hull_meV_per_atom": 0}, "notes_on_the_results": {"notes": ["By their coarse meshes of k-points, the list's energies can be several meV off.", "The lowest orders that were compared lie within 1 meV per magnetic atom of each other, so in this method the crystal would order only below about 10 K, if at all, unless other pairs of spins couple more strongly.", "The magnetic order is undecided, since the lowest states are too close to rank with confidence. One of them has opposed spins and no net moment, and the values are for another.", "This is the lowest state found from seven collinear starts. The list's distances and energies, per Mo, are from rougher runs with fewer k-points, on the structure relaxed from parallel spins. The differences below zero are too small for those runs to tell, and the lowest had no final run. In the rougher runs, an opposed order at 0.0 meV per Mo has a gap in r²SCAN+U that is 0.06 eV wider than parallel spins'. The list leaves out further states, from 0.0 up.", "The electrons with a U may settle in several states, and this is the lowest that a search found in this cell."]}}